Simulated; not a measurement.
{"formula": "Co4NiIn5", "space_group": "P4/mmm", "property": "relaxed structure and formation energy", "method": {"name": "r²SCAN", "program": "dft", "known_error": "On magnetic metals in our tests, it missed measured formation enthalpies by 0.08 eV per atom and volumes by 2% on average. Its competing phases and elements may have used any of our builds. Put on one zero, their energies agreed within 0.13 meV per atom in nine of ten, but about one magnetic run in fifty ended in another state."}, "notes": ["A learned potential took the relaxation's first steps, and DFT finished it. No distortion of lower symmetry was looked for, except any that an order of spins or orbitals brings, so the crystal may be unstable against one.", "The hull is built from a list of measured and predicted phases of these elements, in the same method. Most of those were relaxed by a learned potential and then loosely by DFT, which in a few left the potential's cell as it was.", "In our tests the cohesive energies of 22 transition metals missed by 0.4 eV per atom on average, and a compound carries its elements' errors in proportion.", "The states at the Fermi level are averaged over about 0.1 eV.", "A label such as Co1 counts that element's sites, in the structure's order.", "Our list of phases has no other structure of this formula, so none was compared.", "r²SCAN puts the magnetic metals Cr, Fe and Co too low in energy beside many of their compounds, so one that has been made can seem unstable, most of all where that element is among its competing phases. In our tests, the formation energies of CoSb, Co₂P, Zr₂Co, HfCo₂, FeGe, FeSi and Cr₃Si lay about 0.1 to 0.2 eV per atom above measured ones, but those of Pt's alloys with Cr or Fe (CrPt₃, FePt, FePt₃ and Fe₃Pt) lay about as far below.", "r²SCAN can give a metal moments that are too large, or that the real one lacks, and can choose the wrong order."], "caution": "Some of these results are doubtful; see the notes after them.", "values": {"formation_energy_eV_per_atom": 0.118, "energy_above_hull_meV_per_atom": 183, "cohesive_energy_eV_per_atom": 3.44, "band_gap_eV": 0.0, "states_at_fermi_level_per_eV_per_atom": 0.5, "unenhanced_sommerfeld_coefficient_mJ_per_K2_per_mol_of_atoms": 1.18, "density_g_per_cm3": 9.51, "volume_Å3_per_atom": 15.17, "magnetic_order": "antiferromagnetic", "kind_of_order_is_decided_in_this_method": true, "net_moment_μB_per_formula_unit": 0.0, "dimensions_of_bonding": 3, "is_polar": false, "nearest_neighbours_Å": {"Co–In": 2.69, "Ni–In": 2.7}, "neighbours": {"Ni": "8 In at 2.70 Å, 2 Co at 3.10 Å and 4 Ni at 3.12 Å", "Co1": "8 In (4 at 2.69 and 4 at 2.72 Å), 1 Ni at 3.10 Å and 5 Co (4 at 3.12 and 1 at 3.15 Å)", "Co2": "8 In at 2.70 Å and 6 Co (4 at 3.12, 1 at 3.14 and 1 at 3.15 Å)", "In1": "8 Co at 2.70 Å and 6 In (4 at 3.12 and 2 at 3.13 Å)", "In2": "4 Co at 2.69 Å, 4 Ni at 2.70 Å and 6 In (1 at 3.11, 4 at 3.12 and 1 at 3.13 Å)", "In3": "8 Co (4 at 2.70 and 4 at 2.72 Å) and 6 In (4 at 3.12 and 2 at 3.13 Å)"}, "lowest_mixture_of_other_formulas": [{"formula": "CoIn3", "space_group": "P4_2/mnm", "share_of_atoms": 0.356, "formation_energy_eV_per_atom": -0.011, "structure_is_from": "the Materials Project"}, {"formula": "Ni3In7", "space_group": "Im-3m", "share_of_atoms": 0.333, "formation_energy_eV_per_atom": -0.183, "structure_is_from": "the Materials Project"}, {"formula": "Co", "share_of_atoms": 0.311}], "energy_above_that_mixture_meV_per_atom": 183}, "structure": {"cell": {"a": 3.116, "c": 15.632}, "sites": [["Ni", "1a", 0, 0, 0], ["Co", "2g", 0, 0, 0.1981], ["Co", "2g", 0, 0, 0.3997], ["In", "1d", 0.5, 0.5, 0.5], ["In", "2h", 0.5, 0.5, 0.0995], ["In", "2h", 0.5, 0.5, 0.2999]], "relaxed_in": "r²SCAN", "before_relaxation": {"source": "a guess, made by putting other elements into a known structure and scaling its cell", "space_group": "P4/mmm", "cell": {"a": 3.039, "c": 15.884}, "sites": [["Ni", "1a", 0, 0, 0], ["Co", "2g", 0, 0, 0.196], ["Co", "2g", 0, 0, 0.3986], ["In", "1d", 0.5, 0.5, 0.5], ["In", "2h", 0.5, 0.5, 0.0945], ["In", "2h", 0.5, 0.5, 0.2971]]}}, "notes_on_the_results": {"notes": ["The formation energy is relative to ferromagnetic fcc Co (lower in r²SCAN than its usual form), ferromagnetic fcc Ni and tetragonal In.", "In its magnetic order, a distortion strains the crystal by up to 1.5%, which is averaged out in the structure that is given."]}, "run_times": {"relaxation_and_ground_state": ["The learned potential PET-OMat, first guess at the structure, which DFT may not use (10 atoms): 10 s on 4 vCPUs (AMD EPYC).", "r²SCAN single point, 14 runs (10 atoms): from 11 s (324 k-points, light settings) to 68 s (576 k-points, spin-polarised) on 4 vCPUs (AMD EPYC), summing to 7.0 min.", "r²SCAN single point, 28 runs (spin-polarised): from 13 s (20 atoms, 200 k-points, light settings) to 90 s (40 atoms, 128 k-points, light settings) on 16 vCPUs (AMD EPYC), summing to 12 min.", "r²SCAN relaxation, 11 runs (spin-polarised): from 16 s (10 atoms, 288 k-points, 5 steps) to 32 s (20 atoms, 120 k-points, 6 steps) on 16 vCPUs (AMD EPYC), summing to 4.1 min.", "r²SCAN single point, 2 runs (20 atoms, spin-polarised, light settings): 23 s (196 k-points) and 26 s (200 k-points) on 16 vCPUs (AMD EPYC).", "r²SCAN single point with band energies (20 atoms, 336 k-points, bands at 156 k-points, spin-polarised): 49 s on 16 vCPUs (AMD EPYC).", "Together these used 5.2 vCPU-hours."]}}